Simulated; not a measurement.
{"formula": "Rb2S2O3·H2O", "space_group": "C2/m", "property": "electronic permittivity and Born charges", "method": {"name": "HSE06 perturbation theory, with the ions held, on the structure from r²SCAN", "program": "dft", "known_error": "In our tests of HSE06 on 19 crystals without moments, the electronic permittivity was typically 2% from the measured one, and at worst 35% too low, but no tested crystal was molecular or hydrogen-bonded."}, "notes": ["The indices and the reflectance, at normal incidence, hold well below the gap and above the vibrations, and the polarisability is by Clausius and Mossotti's relation. A single permittivity is a mean over directions, and the single index and the reflectance follow from the mean electronic permittivity. The principal indices are listed lowest first, and the birefringence is their spread.", "Tensors have x along a and y in the plane of a and b, and a Born tensor is that of the atom at its site's listed position, with a row for each direction of the field. An element's sites are numbered in the structure's order.", "The remaining notes are on the crystal's structure and ground state.", "The gap in r²SCAN is typically 20 to 30% too narrow, by our tests."], "caution": "Some of these results are doubtful; see the notes after them.", "values": {"electronic_permittivity": 2.54, "refractive_index": 1.59, "principal_refractive_indices": [1.556, 1.589, 1.638], "birefringence": 0.082, "reflectance_below_the_gap": 0.053, "electronic_polarisability_Å3_per_formula_unit": 13.4, "electronic_permittivity_tensor": [[2.53, 0, 0.02], [0, 2.42, 0], [0.02, 0, 2.68]], "born_charges_e": [{"site": "Rb1", "mean": 1.35, "tensor": [[1.3, 0, -0.02], [0, 1.31, 0], [-0.02, 0, 1.44]]}, {"site": "Rb2", "mean": 1.22, "tensor": [[1.31, 0, -0.06], [0, 1.32, 0], [-0.07, 0, 1.03]]}, {"site": "H1", "mean": 0.43, "tensor": [[0.4, 0, 0.1], [0, 0.49, 0], [0.12, 0, 0.39]]}, {"site": "H2", "mean": 0.56, "tensor": [[1.28, 0, -0.07], [0, 0.27, 0], [0.11, 0, 0.12]]}, {"site": "S1", "mean": -1.2, "tensor": [[-1.11, 0, -0.06], [0, -0.73, 0], [-0.01, 0, -1.75]]}, {"site": "S2", "mean": 3.12, "tensor": [[2.72, 0, 0.2], [0, 2.65, 0], [-0.01, 0, 3.97]]}, {"site": "O1", "mean": -1.04, "tensor": [[-1.54, 0, 0.05], [0, -0.97, 0], [-0.13, 0, -0.61]]}, {"site": "O2", "mean": -1.48, "tensor": [[-2.02, 0, -0.49], [0, -0.91, 0], [-0.65, 0, -1.52]]}, {"site": "O3", "mean": -1.47, "tensor": [[-1.17, 0.42, 0.17], [0.46, -1.71, -0.39], [0.33, -0.57, -1.54]]}]}, "structure": {"cell": {"a": 10.313, "b": 5.938, "c": 11.871, "beta": 114.82}, "sites": [["Rb", "4i", 0.1316, 0, 0.4281], ["Rb", "4i", 0.3277, 0, 0.8301], ["H", "4i", -0.0526, 0, 0.0878], ["H", "4i", 0.1136, 0, 0.1342], ["S", "4i", 0.3193, 0, 0.1246], ["S", "4i", 0.4113, 0, 0.3149], ["O", "4i", 0.0358, 0, 0.1617], ["O", "4i", 0.4324, 0, 0.6432], ["O", "8j", 0.1369, 0.2953, 0.6432]], "relaxed_in": "r²SCAN", "starting_structure": "a calculated one from the Materials Project"}, "ground_state": {"method": "r²SCAN", "program": "dft", "energy_above_hull_meV_per_atom": 44, "magnetic_order": "none"}, "notes_on_the_results": {"notes": ["The structure's stability wasn't tested in HSE06. In r²SCAN a vibration at Γ is imaginary, at 122i cm⁻¹.", "The remaining notes are on the crystal's structure and ground state.", "The crystal's relaxation moved far from the starting structure."]}, "run_times": {"this_property": ["HSE06 single point (20 atoms, 15 k-points): 14 s on 16 vCPUs (AMD EPYC).", "HSE06 DFPT permittivity and Born charges with their ground state (20 atoms, 15 k-points, further k-points of its own for the field's response): 45 s on 16 vCPUs (AMD EPYC).", "Together these used 16 vCPU-minutes."]}}